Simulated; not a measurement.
{"formula": "NiP3O9", "space_group": "P-1", "property": "band gap", "method": {"name": "HSE06, without phonons or spin–orbit coupling", "program": "dft", "known_error": "In our tests on 44 magnetic insulators of 3d metals, HSE06 missed the measured gap, mostly an edge of absorption, by 0.7 eV on average, and was usually too wide."}, "notes": ["Whether the gap is direct is judged in the zone of the magnetic cell, which is twice as large as the crystal's primitive cell and folds its bands.", "HSE06 can hold up moments and open a false gap in a compound that is really a metal, as many with one d electron or a mixed valence are.", "The remaining notes are on the crystal's structure and ground state.", "r²SCAN+U can choose the wrong magnetic order, or give one to a crystal that really has none."], "values": {"band_gap_eV": 1.44, "gap_type": "direct", "least_direct_gap_eV": 1.44, "sizes_of_the_largest_moments_within_atomic_spheres_μB": {"Ni": 1.81, "O": 0.43}}, "structure": {"cell": {"a": 6.505, "b": 6.957, "c": 7.311, "alpha": 75.08, "beta": 86.63, "gamma": 88.52}, "sites": [["Ni", "2i", 0.1362, 0.0878, 0.1348], ["P", "2i", 0.1272, 0.7614, 0.5449], ["P", "2i", 0.3098, 0.3866, 0.7579], ["P", "2i", 0.3548, 0.9676, 0.7777], ["O", "2i", 0.0575, 0.2415, 0.3263], ["O", "2i", 0.1123, 0.8282, 0.3367], ["O", "2i", 0.1579, 0.3405, 0.9264], ["O", "2i", 0.1739, 0.9318, 0.9207], ["O", "2i", 0.2228, 0.5378, 0.5805], ["O", "2i", 0.3106, 0.8802, 0.6042], ["O", "2i", 0.3565, 0.2032, 0.6725], ["O", "2i", 0.4399, 0.0968, 0.156], ["O", "2i", 0.4981, 0.535, 0.182]], "relaxed_in": "r²SCAN+U (U = 2.4 eV on Ni)", "starting_structure": "a calculated one from the Alexandria database"}, "ground_state": {"method": "r²SCAN+U", "program": "dft", "energy_above_hull_meV_per_atom": 90, "band_gap_eV": 0.53, "magnetic_order": "antiferromagnetic"}, "notes_on_the_results": {"notes": ["The remaining notes are on the crystal's structure and ground state.", "Another structure of this formula, one from the Materials Project in space group P1, lies 29 meV per atom below the crystal."]}, "run_times": {"this_property": ["HSE06 single point with band energies (52 atoms, 12 k-points, bands at 7 k-points, spin-polarised): 96 s on 32 vCPUs (AMD EPYC)."]}}